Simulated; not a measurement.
{"formula": "Ca2YMg2", "space_group": "Cmmm", "property": "magnetic ground state among collinear orders", "method": {"name": "r²SCAN", "program": "dft", "known_error": "On metals with no moment on V to Ni or in an f shell in our tests, it told rightly whether a magnet has a net moment or is an antiferromagnet in 4 of 7, gave moments to 7 of 18 that have no magnetic order, and made weak magnets' moments several times too large. Its competing phases and elements may have used any of our builds. Put on one zero, their energies agreed within 0.13 meV per atom in nine of ten, but about one magnetic run in fifty ended in another state."}, "notes": ["The moments are spins alone, and a site's is that within a sphere whose radius is about 0.4 of its atom's shortest bond.", "r²SCAN can give a metal moments that are too large, or that the real one lacks, and can choose the wrong order."], "caution": "Some of these results are doubtful; see the notes after them.", "structure": {"cell": {"a": 3.949, "b": 22.303, "c": 3.726}, "sites": [["Ca", "4i", 0, 0.1762, 0], ["Y", "2a", 0, 0, 0], ["Mg", "4j", 0, 0.4168, 0.5]], "relaxed_in": "r²SCAN", "starting_structure": "a calculated one from the Alexandria database"}, "values": {"magnetic_order": "ferromagnetic", "kind_of_order_is_decided_in_this_method": false, "net_moment_μB_per_formula_unit": 0.35, "magnetisation_T": 0.025, "site_moments_μB": {"Y": 0.17}, "spin_polarisation_at_fermi_level_percent": -7, "list_of_orders": [{"order": "parallel spins", "energy_meV_per_magnetic_atom": 0}, {"order": "spins opposed in all of the Y–Y pairs at 11.32 Å", "energy_meV_per_magnetic_atom": 1.6}, {"order": "no moments", "energy_meV_per_magnetic_atom": 28}]}, "ground_state": {"method": "r²SCAN", "program": "dft", "energy_above_hull_meV_per_atom": 66}, "notes_on_the_results": {"notes": ["By their coarse meshes of k-points, the list's energies can be several meV off.", "The polarisation is averaged over about 0.1 eV, and is negative since it favours the minority spin.", "The magnetic order is undecided, since the lowest states are too close to rank with confidence. One of them has opposed spins and no net moment, and the values are for another.", "This is the lowest state found from eight collinear starts. The list's distances and energies, per Y, are from rougher runs with fewer k-points, on the structure relaxed from parallel spins. With the full k-points, and relaxed only where that promised a gain, the best other state lies 0.6 meV per Y higher."]}}